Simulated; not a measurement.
{"formula": "KTlMn2Cl6", "space_group": "C2/c", "property": "relaxed structure and formation energy", "method": {"name": "r²SCAN+U+rVV10 (U = 1.7 eV on Mn)", "program": "our DFT code", "known_error": "On oxides and halides with a U in our tests, it missed measured formation enthalpies by 0.03 eV per atom and volumes by 2% on average. Its competing phases and elements may have used any of our builds. Put on one zero, their energies agreed within 0.13 meV per atom in nine of ten, but about one magnetic run in fifty ended in another state."}, "notes": ["A learned potential took the relaxation's first steps, and DFT finished it. No distortion of lower symmetry was looked for, except any that an order of spins or orbitals brings, so the crystal may be unstable against one.", "The values with spin–orbit coupling rest on a further run, with no atom moved and the spins started along c. All the others leave it out. In our tests on six compounds, our DFT code and VASP differed by 0.01 eV per atom on average in the coupling's effect on the formation energy.", "The hull is built from a list of measured and predicted phases of these elements, in the same method. Most of those were relaxed by a learned potential and then loosely by DFT, which in a few left the potential's cell as it was.", "The energies of the metals with a U, and of O₂, F₂ and Cl₂, each have a shift that is fitted to measured formation enthalpies.", "A label such as Cl1 counts that element's sites, in the structure's order.", "The formation energy is relative to bcc K, hcp Tl, Mn's fitted energy and Cl₂'s fitted energy.", "Our list of phases has no other structure of this formula, so none was compared.", "In our tests on five chlorides and bromides, the gap in r²SCAN with a U was up to 1.5 eV too narrow.", "With spin–orbit coupling a gap in r²SCAN+U+rVV10 is usually too narrow, so it needn't be nearer the real one than the gap without.", "r²SCAN+U+rVV10 can choose the wrong magnetic order, or give one to a crystal that really has none."], "caution": "Some of these results are doubtful; see the notes after them.", "values": {"formation_energy_eV_per_atom": -1.61, "energy_above_hull_meV_per_atom": 90, "band_gap_eV": 4.71, "gap_is_direct": true, "least_direct_gap_eV": 4.71, "density_g_per_cm3": 3.23, "volume_Å3_per_atom": 29.06, "magnetic_order": "antiferromagnetic", "kind_of_order_is_decided_in_this_method": true, "net_moment_μB_per_formula_unit": 0.0, "formation_energy_with_spin_orbit_eV_per_atom": -1.591, "band_gap_with_spin_orbit_eV": 4.43, "dimensions_of_bonding": 3, "is_polar": false, "nearest_neighbours_Å": {"Mn–Cl": 2.33, "K–Cl": 2.98, "Tl–Cl": 3.1}, "neighbours": {"K": "6 Cl (2 at 2.98, 2 at 3.00 and 2 at 3.06 Å) [KCl₆ octahedron, angles 78 to 126°]", "Tl": "8 Cl at 3.10 to 3.56 Å", "Mn": "4 Cl at 2.33 to 2.46 Å [MnCl₄ tetrahedron, angles 104 to 121°]", "Cl1": "1 Mn at 2.34 Å, 2 K at 3.00 and 3.06 Å and 1 Tl at 3.10 Å", "Cl2": "1 Mn at 2.33 Å, 1 K at 2.98 Å and 1 Tl at 3.19 Å", "Cl3": "2 Mn at 2.43 and 2.46 Å (123° apart) and 2 Tl at 3.53 and 3.56 Å"}, "lowest_mixture_of_other_formulas": [{"formula": "KMnCl3", "space_group": "Pnma", "share_of_atoms": 0.5, "formation_energy_eV_per_atom": -1.919, "structure_is_from": "the Materials Project"}, {"formula": "TlMnCl3", "space_group": "Pnma", "share_of_atoms": 0.5, "formation_energy_eV_per_atom": -1.48, "structure_is_from": "the Materials Project"}], "energy_above_that_mixture_meV_per_atom": 90}, "structure": {"cell": {"a": 14.306, "b": 11.236, "c": 7.475, "beta": 104.71}, "sites": [["K", "4e", 0, 0.1043, 0.25], ["Tl", "4e", 0, 0.6788, 0.25], ["Mn", "8f", 0.2211, 0.4062, 0.2292], ["Cl", "8f", 0.1119, 0.1063, 0.6477], ["Cl", "8f", 0.153, 0.2253, 0.1102], ["Cl", "8f", 0.1507, 0.4503, 0.4894]], "relaxed_in": "r²SCAN+U+rVV10 (U = 1.7 eV on Mn)", "before_relaxation": {"source": "a calculated one from the Alexandria database", "space_group": "C2/c", "cell": {"a": 14.057, "b": 12.853, "c": 7.457, "beta": 103.38}, "sites": [["K", "4e", 0, 0.0972, 0.25], ["Tl", "4e", 0, 0.6938, 0.25], ["Mn", "8f", 0.2127, 0.4107, 0.2596], ["Cl", "8f", 0.1171, 0.0993, 0.6614], ["Cl", "8f", 0.14, 0.2569, 0.1399], ["Cl", "8f", 0.1503, 0.4577, 0.5275]]}}, "notes_on_the_results": {"notes": ["The crystal's relaxation moved far from the starting structure.", "Through its 8 Cl, Tl shares edges with 2 Tl and 4 Mn, and corners with 4 Mn. Through its 4 Cl, Mn shares edges with 2 Tl, and corners with 2 Tl and 2 Mn (Mn–Cl–Mn 123°). That count leaves out K.", "Occupations of the d shells' natural orbitals, out of 1 for each spin, with U = 1.7 eV on Mn: Mn, majority 1.00 × 2, 0.99 × 3 and minority 0.08, 0.07, 0.06, 0.03 × 2.", "The band gap is direct, at the zone-boundary point k = (1, 0, 0). Here k is in the reciprocal axes of the conventional cell."]}, "run_times": {"relaxation_and_ground_state": ["The learned potential PET-OMat, first guess at the structure, which DFT may not use (20 atoms): 7 s on 4 vCPUs (AMD EPYC).", "Our DFT code, r²SCAN+U+rVV10 single point, 15 runs (spin-polarised): from 6 s (20 atoms, 12 k-points, light settings) to 34 s (40 atoms, 16 k-points, light settings) on 16 vCPUs (Intel Xeon), summing to 3.4 min.", "Our DFT code, r²SCAN+U+rVV10 single point, 3 runs (20 atoms, 12 k-points, spin-polarised, light settings): 16 to 36 s each on 4 vCPUs (Intel Xeon), summing to 88 s.", "Our DFT code, r²SCAN+U+rVV10 relaxation, 4 runs (20 atoms, spin-polarised): from 13 s (18 k-points, 2 steps) to 56 s (75 k-points, 4 steps) on 16 vCPUs (Intel Xeon), summing to 2.5 min.", "Our DFT code, r²SCAN+U+rVV10 single point with band energies, 3 runs (20 atoms, spin-polarised): from 28 s (12 k-points, bands at 11 k-points) to 53 s (75 k-points, bands at 26 k-points) on 16 vCPUs, summing to 2.1 min.", "Our DFT code, r²SCAN+U+rVV10+SOC single point with band energies, 2 runs (20 atoms, 12 k-points): 28 s (bands at 11 k-points) and 54 s (with a search for the band edges over many further k-points) on 16 vCPUs (Intel Xeon).", "Together these used 2.6 vCPU-hours."]}}